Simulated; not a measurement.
{"formula": "MgIr2Sn", "space_group": "P4/mmm", "property": "relaxed structure and formation energy", "method": {"name": "r²SCAN", "program": "our DFT code", "known_error": "On alloys and other crystals with few anions or none in our tests, it missed measured formation enthalpies by 0.05 eV per atom and volumes by 1.5% on average. Its competing phases and elements may have used any of our builds. Put on one zero, their energies agreed within 0.13 meV per atom in nine of ten, but about one magnetic run in fifty ended in another state."}, "notes": ["A learned potential took the relaxation's first steps, and DFT finished it. No distortion of lower symmetry was looked for, except any that an order of spins or orbitals brings, so the crystal may be unstable against one.", "The values with spin–orbit coupling rest on a further run, with no atom moved. All the others leave it out. In our tests on six compounds, our DFT code and VASP differed by 0.01 eV per atom on average in the coupling's effect on the formation energy.", "The hull is built from a list of measured and predicted phases of these elements, in the same method. Most of those were relaxed by a learned potential and then loosely by DFT, which in a few left the potential's cell as it was.", "In our tests the cohesive energies of 22 transition metals missed by 0.4 eV per atom on average, and a compound carries its elements' errors in proportion.", "The states at the Fermi level are averaged over about 0.1 eV.", "The formation energy is relative to hcp Mg, fcc Ir and grey Sn.", "r²SCAN puts grey tin, the reference for Sn, about 0.1 eV per atom too far below white tin, the metal (against the real difference in Mehl et al., arXiv:2010.07168). So a metal's formation energy can be about 0.1 eV too high for each Sn atom, as our fit to measured intermetallics also finds, with a wide scatter. That changes its energy above the hull only where elemental Sn is a competing phase."], "values": {"formation_energy_eV_per_atom": -0.275, "energy_above_hull_meV_per_atom": 108, "cohesive_energy_eV_per_atom": 5.08, "band_gap_eV": 0.0, "states_at_fermi_level_per_eV_per_atom": 0.5, "unenhanced_sommerfeld_coefficient_mJ_per_K2_per_mol_of_atoms": 1.18, "density_g_per_cm3": 13.83, "volume_Å3_per_atom": 15.84, "magnetic_order": "none", "formation_energy_with_spin_orbit_eV_per_atom": -0.247, "band_gap_with_spin_orbit_eV": 0.0, "states_at_fermi_level_with_spin_orbit_per_eV_per_atom": 0.48, "dimensions_of_bonding": 3, "is_polar": false, "nearest_neighbours_Å": {"Ir–Sn": 2.74, "Mg–Ir": 2.75}, "neighbours": {"Mg": "8 Ir at 2.75 Å, 2 Sn at 3.08 Å and 4 Mg at 3.20 Å", "Ir": "4 Sn at 2.74 Å, 4 Mg at 2.75 Å and 6 Ir (1 at 3.07, 1 at 3.10 and 4 at 3.20 Å)", "Sn": "8 Ir at 2.74 Å, 2 Mg at 3.08 Å and 4 Sn at 3.20 Å"}, "lowest_mixture_of_other_formulas": [{"formula": "Mg2Ir3Sn", "space_group": "P-3m1", "share_of_atoms": 0.75, "formation_energy_eV_per_atom": -0.427, "structure_is_by_analogy": true}, {"formula": "IrSn", "space_group": "P6_3/mmc", "share_of_atoms": 0.25, "formation_energy_eV_per_atom": -0.253, "structure_is_from": "the Materials Project"}], "energy_above_that_mixture_meV_per_atom": 108}, "structure": {"cell": {"a": 3.205, "c": 6.168}, "sites": [["Mg", "1a", 0, 0, 0], ["Ir", "2h", 0.5, 0.5, 0.2514], ["Sn", "1b", 0, 0, 0.5]], "relaxed_in": "r²SCAN", "before_relaxation": {"source": "a calculated one from the Open Quantum Materials Database", "space_group": "P4/mmm", "cell": {"a": 3.238, "c": 6.212}, "sites": [["Mg", "1a", 0, 0, 0], ["Ir", "2h", 0.5, 0.5, 0.2509], ["Sn", "1b", 0, 0, 0.5]]}}, "notes_on_the_results": {"notes": ["Another structure of this formula, one from the Materials Project in space group Fm-3m, lies 90 meV per atom below the crystal. That structure has a formation energy of −0.365 eV per atom and 15.7 Å³ per atom, and is listed with 4 atoms in its primitive cell. On its own mesh of k-points, that structure's gap is zero in r²SCAN.", "No lower state came from starting with parallel spins."]}, "run_times": {"relaxation_and_ground_state": ["The learned potential PET-MAD, first guess at the structure, which DFT may not use (4 atoms): 18 s on 4 vCPUs (AMD EPYC).", "Our DFT code, r²SCAN single point, 4 runs (4 atoms): from 4 s (486 k-points, light settings) to 12 s (486 k-points, spin-polarised, light settings) on 4 vCPUs (Intel Xeon), summing to 31 s.", "Our DFT code, r²SCAN relaxation (4 atoms, 576 k-points, 5 steps): 14 s on 4 vCPUs (Intel Xeon).", "Our DFT code, r²SCAN relaxation (4 atoms, 3,388 k-points, 5 steps): 10 s on 16 vCPUs (Intel Xeon).", "Our DFT code, r²SCAN single point with band energies (4 atoms, 720 k-points, bands at 306 k-points): 9 s on 4 vCPUs (Intel Xeon).", "Our DFT code, r²SCAN single point with density of states (4 atoms, 2,250 k-points): 16 s on 4 vCPUs (Intel Xeon).", "Our DFT code, r²SCAN+SOC single point with density of states (4 atoms, 2,250 k-points): 18 s on 16 vCPUs (Intel Xeon).", "Together these used 13 vCPU-minutes."]}}